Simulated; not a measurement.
{"formula": "Sr3Rh4Ge4", "space_group": "I-43m", "property": "electric field gradients and quadrupole couplings", "method": {"name": "r²SCAN", "program": "dft", "known_error": "In our tests on 74 crystals, 83 quadrupole couplings of various elements lay typically 10% from the measured ones, and within 25% four times in five, though small ones can be far off."}, "notes": ["The gradients are for atoms at rest. Vzz is the tensor's principal value of largest size. A coupling is the size of eQVzz/h, for the isotope's tabulated quadrupole moment Q (Stone, IAEA, INDC(NDS)-0833, 2021)."], "caution": "Some of these results are doubtful; see the notes after them.", "values": {"sites": {"Sr": {"Vzz_1e21_V_per_m2": -15.2, "asymmetry": 0.0, "isotope": "87Sr", "quadrupole_coupling_size_MHz": 112, "highest_NQR_line_MHz": 18.7}, "Rh": {"Vzz_1e21_V_per_m2": -1.91, "asymmetry": 0.0}, "Ge": {"Vzz_1e21_V_per_m2": -10.1, "asymmetry": 0.0, "Vzz_axis": "along ⟨111⟩ (towards a neighbouring Rh)", "isotope": "73Ge", "quadrupole_coupling_size_MHz": 47.9, "highest_NQR_line_MHz": 7.99}}}, "structure": {"cell": {"a": 7.706}, "sites": [["Sr", "6b", 0, 0.5, 0.5], ["Rh", "8c", 0.1337, 0.1337, 0.1337], ["Ge", "8c", 0.3146, 0.3146, 0.3146]], "relaxed_in": "r²SCAN", "starting_structure": "a calculated one, made by putting other elements into a structure from the Materials Project or the Crystallography Open Database and relaxing it with the learned potential PET-OMat"}, "ground_state": {"method": "r²SCAN", "program": "dft", "energy_above_hull_meV_per_atom": 11, "magnetic_order": "none"}, "notes_on_the_results": {"notes": ["Among the atoms of Ge, Vzz lies along 4 different directions.", "By Löwdin's projections, Ge's p orbital along the axis of Vzz holds 0.99 electrons, and the two across it 0.92 each on average. These counts move charge from anions to cations, so they compare only between sites with like neighbours, and to about 0.03 electron. In our tests an imbalance of under 0.2 electron followed the gradient poorly.", "At Sr and Rh, a coarser mesh of k-points may change the gradient by up to a quarter, or by 0.04 × 10²¹ V/m² where it is small."]}, "run_times": {"this_property": ["r²SCAN single point with electric field gradients, 2 runs (11 atoms): 17 s (8×8×8 k-mesh) and 26 s (10×10×10 k-mesh) on 4 vCPUs (AMD EPYC).", "r²SCAN single point (11 atoms, 8×8×8 k-mesh): 30 s on 4 vCPUs (AMD EPYC).", "Together these used 4.9 vCPU-minutes."]}}